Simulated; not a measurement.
{"formula": "Sr2CuGaO3S", "space_group": "P4/nmm", "property": "point defect", "of": {"defect": "Dy on Sr's site", "site": ["Sr", "2c", 0.25, 0.25, 0.1843]}, "method": {"name": "HSE06 supercell at one k-point, with the atoms held where r²SCAN left them after a search in PBEsol, and corrected for its size, with the 4f electrons of Dy held in the core, as many as Dy³⁺ has", "program": "VASP 6.6.1, with our DFT code for the band gap and the permittivities, and pydefect 0.10.1 for the correction", "known_error": "This sort of defect wasn't checked systematically, but donors' levels deeper than 0.1 eV were 0.3 eV from measured ones on average, and anion vacancies' 0.5 eV; any level at which the 4f shell of Dy gains or loses an electron is missing, and so is any charge that needs one."}, "notes": ["Charges from +1 to −1 were calculated, in a supercell of 128 atoms whose images lie 10.9 Å apart. There, at one mean-value k-point, away from Γ, VASP relaxed eleven defect structures with PBEsol, and then, with r²SCAN, the best at each charge that the defect held. A relaxation stops, often at its first step in the second functional, once it is predicted to gain under 4 meV more in the first or 8 meV in the second, and that gain is counted. One that runs out of steps may have up to 50 meV left. The size correction (after Kumagai and Oba) uses a static permittivity of 13.2 to 16.0 by axis. Of two sites it is on the one that is lowest at a charge of +1, by 0.35 eV in PBEsol. Its other charges were started only there, and on another site its levels may differ.", "Only the nearest neighbours are listed, so longer bonds may be left out.", "A shallow level's depth isn't the hybrid's own, since the model takes its mass and permittivity from the study in r²SCAN.", "The remaining notes are on the crystal's structure and ground state.", "r²SCAN puts Cu's and Ag's filled d levels too high, so such a compound's gap is typically 0.8 to 1.5 eV too narrow, and can close."], "caution": "Some of these results are doubtful; see the notes after them.", "values": {"host_band_gap_eV": 2.06, "stable_charges": [1, 0], "transition_levels": [{"charges": "+1/0", "above_valence_band_eV": 2.04, "below_conduction_band_eV": 0.02, "kind": "shallow donor"}]}, "structure": {"origin_choice": 2, "cell": {"a": 3.858, "c": 15.749}, "sites": [["Sr", "2c", 0.25, 0.25, 0.1843], ["Sr", "2c", 0.25, 0.25, 0.4133], ["Cu", "2a", 0.75, 0.25, 0], ["Ga", "2c", 0.25, 0.25, 0.6884], ["O", "2c", 0.25, 0.25, 0.5693], ["O", "4f", 0.75, 0.25, 0.2884], ["S", "2c", 0.25, 0.25, 0.9099]], "relaxed_in": "r²SCAN", "starting_structure": "a calculated one from the Materials Project"}, "ground_state": {"method": "r²SCAN", "program": "our DFT code", "energy_above_hull_meV_per_atom": 15, "magnetic_order": "none"}, "notes_on_the_results": {"notes": ["VASP then ran HSE06 on two of the defect's structures and on the perfect cell, with the atoms held. Those are the states that were stable in r²SCAN or might become so, and the hybrid hasn't tested any other charge. The valence-band top is the perfect cell's highest level, moved by r²SCAN's step from its k-point to the true top, and the gap of 2.1 eV is HSE06's by our DFT code.", "As the Fermi level rises through the gap, the defect's charge goes from +1 to 0. (+1/0) is shallow: no deeper state of its electron was found, and a hydrogen-like model with a calculated band mass of 0.31 free-electron masses binds it by roughly 0.019 eV. No negative state was found to be stable in the gap.", "Counting from the valence-band top, the study from r²SCAN's energies, in the same gap, has (+1/0) shallow, about 0.019 eV from the conduction-band bottom by a hydrogen-like model.", "At a charge of +1, it has 4 O at 2.28 Å and 4 S at 3.10 Å, where Sr had 4 O at 2.53 Å and 4 S at 3.11 Å.", "In HSE06 some of the charge is in a band at a charge of 0, so that state is left out.", "The 4f electrons of Dy are held in the core, so any band edge, level or trapping that they would bring is left out. At a charge of −1 the extra electrons spread widely from each of the search's usual starting structures that settled in PBEsol, whose conduction band lies too low. So four distorted starting structures were relaxed again at a k-point where that band lies 1.00 eV higher. None gave a settled structure with those electrons localised in the gap. A DX centre isn't ruled out.", "These further numbers aren't settled. A state at a charge of 0 isn't counted, since some of the charge is in a band. If it is counted, then by HSE06's own states, at +1 and 0, (+1/0) lies 0.32 eV inside the conduction band. The energy of so spread an electron depends on the cell. At its one k-point, the perfect crystal's lowest empty level lies 0.50 eV above the conduction-band bottom, and the electron gains up to 0.07 eV by exchange with itself."]}, "run_times": {"this_property": ["Our DFT code, r²SCAN single point (16 atoms, 36 k-points): 10 s on 4 vCPUs (AMD EPYC).", "Our DFT code, HSE06 single point (16 atoms, 98 k-points): 77 s on 16 vCPUs (AMD EPYC).", "Our DFT code, r²SCAN single point with band energies (16 atoms, 98 k-points, bands at 4 k-points): 14 s on 4 vCPUs (AMD EPYC).", "Our DFT code, r²SCAN DFPT Γ-point phonons, permittivity and Born charges with their ground state (16 atoms, 98 k-points, further k-points of its own for the field's response): 64 s on 16 vCPUs (AMD EPYC).", "pydefect, finite-size charge corrections, 12 runs: 2 to 3 s each on 4 vCPUs (AMD EPYC), summing to 29 s.", "Its runs, timed or not, include those on the perfect crystal, and the semilocal search for the defect's structures."]}}